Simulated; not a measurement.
{"formula": "Pb5S2I6", "space_group": "C2/m", "property": "an insulator's band gap by Slater's half-occupation idea, a semilocal stand-in for GW", "method": {"name": "the DFT-1/2 method, starting from the crystal as relaxed in r²SCAN+rVV10", "program": "VASP 6.6.1; Quantum ESPRESSO 7.5 for the free atoms' tabulated potentials", "run_in": "PBEsol-1/2", "in_general": "Ferreira, Marques and Teles's method (2008) adds to PBEsol the change in an atom's potential on losing half an electron, cut off to give the widest gap. It is self-consistent, without spin–orbit coupling. Against Tran and Blaha's measured gaps (2017), ours average 0.3 eV too wide for 32 semiconductors (at worst 1.0), and too narrow for five wide-gap oxides (0.5), seven wide-gap halides (1.0), and copper(I) oxide and halides (0.9). Quantum ESPRESSO's atomic code gives that change in the potential, and VASP the levels. Our own scripts trim the change, add it to the PAW data, choose the shells and radii, and find the band edges.", "caveats": ["Its base functional and its rule for d shells were kept here partly because the alternatives overshot measured gaps further, and this crystal may have been among those compared."]}, "caution": "Some of these results are doubtful; see the notes after them.", "structure": {"cell": {"a": 14.4, "b": 4.451, "c": 14.642, "beta": 98.04}, "sites": [["Pb", "2a", 0, 0, 0], ["Pb", "4i", 0.127, 0, 0.4637], ["Pb", "4i", 0.216, 0, 0.7606], ["S", "4i", 0.281, 0, 0.5951], ["I", "4i", 0.1193, 0, 0.2036], ["I", "4i", 0.3633, 0, 0.0645], ["I", "4i", 0.4268, 0, 0.3557]], "relaxed_in": "r²SCAN+rVV10", "starting_structure": "a measured one from the Crystallography Open Database"}, "values": {"band_gap_in_PBEsol-1/2_in_eV": 2.88, "excess_of_the_least_direct_gap_over_the_band_gap_in_PBEsol-1/2_in_eV": 0}, "notes_on_the_results": {"notes": ["Band gap in PBEsol-1/2, by VASP, on the structure that r²SCAN+rVV10 gave: 2.88 eV, direct, at the zone-boundary point k = (1, 0, 0). Here k is in the reciprocal axes of the conventional cell.", "In plain PBEsol, the valence top's projection on the atoms' orbitals is 39% S p, 37% I p and 17% Pb s. Half an electron was taken from each of S 3p and I 5p.", "The radii were scanned on a coarser k-mesh, where plain PBEsol gives a gap of 1.67 eV. Each shell was scanned with the other kept shells corrected. With S 3p's potential cut off at 1.66, 1.94 and 2.27 Å, the gap is 2.78, 2.88 and 2.78 eV, against 1.95 without it, so 1.95 Å was taken, at the peak of a curve through those. With I 5p's potential cut off at 1.75, 2.05 and 2.40 Å, the gap is 2.77, 2.88 and 2.77 eV, against 1.99 without it, so 2.05 Å was taken.", "With the correction, Pb 6s holds 23% of the top on that mesh, short of the quarter from which a shell is corrected. Correcting it too would give 2.98 eV there, in place of 2.88. That threshold is only a convention, and a like crystal may fall on its other side.", "With the correction, the projection is 47% S p, 25% I p and 22% Pb s at the valence top, and 71% Pb p at the conduction bottom. The tin and lead chalcogenides that we tested have such a top too, and their gaps came out too wide by about 0.6 eV or more, partly for want of spin–orbit coupling.", "Band gap in r²SCAN+rVV10 itself, by our DFT code in the ground state: 2.09 eV, direct, at the zone-boundary point k = (1, 0, 0)."], "on_the_method": {"caveats": ["With the correction, the projection is 47% S p, 25% I p and 22% Pb s at the valence top, and 71% Pb p at the conduction bottom. The tin and lead chalcogenides that we tested have such a top too, and their gaps came out too wide by about 0.6 eV or more, partly for want of spin–orbit coupling."]}}, "run_times": {"this_calculation": ["VASP, PBEsol-1/2 ground state and band-edge search, with the coarser runs that choose the correction (13 atoms, 24 k-points): 10 min on 16 vCPUs (AMD EPYC)."]}}